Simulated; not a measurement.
{"formula": "CsLi3Np2S6", "space_group": "C2/m", "property": "refractive index and optical absorption", "method": {"name": "r²SCAN+rVV10 by independent particles, moved to HSE06's gap, without excitons, local fields, phonons or spin–orbit coupling", "program": "dft", "known_error": "We have no test on magnets, and in our tests on 54 other crystals with direct gaps over 1.2 eV, it missed the refractive index measured below the gap by 3% on average."}, "notes": ["Spin–orbit coupling, which is left out, splits a partly filled f shell, and may change the gap and this spectrum markedly.", "The onsets share the error of HSE06's gap. We have no test on such magnets, and in our tests on four magnetic dioxides of actinides HSE06 missed the measured gap by 0.3 eV on average.", "Coordinates of k are in the reciprocal axes of the conventional cell.", "The remaining notes are on the crystal's structure and ground state.", "A partly filled 5f shell has several states in r²SCAN, and a calculation can end in one that is up to 0.1 eV per atom above the lowest, with another gap and another ranking of the magnetic orders.", "The ground state's moments on neptunium are the spins alone, without the orbital moments that spin–orbit coupling brings. The real moments on neptunium, and their order, may be quite different, or they may vanish.", "r²SCAN puts the filled 5f levels of neptunium too high and the empty ones too low, so the real gap may be much wider than r²SCAN's.", "r²SCAN+rVV10 can choose the wrong magnetic order, or give one to a crystal that really has none."], "values": {"refractive_index_at_long_wavelengths": 2.23, "electronic_permittivity": 4.96, "refractive_index_at_589_nm": 2.49, "refractive_index_at_589_nm_by_polarisation": {"at 19° from c": 2.22, "at 25° from a": 2.49, "along b": 2.75}, "birefringence_at_long_wavelengths": 0.206, "birefringence_at_589_nm": 0.534, "abbe_number": null, "onset_of_direct_absorption_at_1_per_μm_eV": 2.17, "onset_above_band_gap_eV": 0.11, "onset_of_direct_absorption_at_10_per_μm_eV": 3.26, "direct_absorption_at_589_nm_per_μm": 0, "efficiency_of_an_ideal_solar_cell_0.5_μm_thick_by_direct_absorption_percent": 17.9}, "structure": {"cell": {"a": 15.717, "b": 4.019, "c": 9.773, "beta": 96.13}, "sites": [["Cs", "2a", 0, 0, 0], ["Li", "2c", 0, 0, 0.5], ["Li", "4i", 0.3574, 0, 0.2988], ["Np", "4i", 0.3291, 0, 0.6558], ["S", "4i", 0.1604, 0, 0.5431], ["S", "4i", 0.2096, 0, 0.1834], ["S", "4i", 0.4914, 0, 0.7029]], "relaxed_in": "r²SCAN+rVV10", "starting_structure": "a calculated one from the Alexandria database"}, "ground_state": {"method": "r²SCAN+rVV10", "program": "dft", "energy_above_hull_meV_per_atom": 101, "magnetic_order": "antiferromagnetic", "kind_of_order_is_decided_in_this_method": false}, "notes_on_the_results": {"notes": ["Every transition is moved up by 1.13 eV, which makes the least direct gap 2.16 eV, as in HSE06. The band gap in HSE06 is 2.06 eV, and without phonons nothing is absorbed between the two.", "The transition across r²SCAN+rVV10's least direct gap, at the zone-boundary point k = (0, 0, 0.5), is weak: its Kane energy 2|p|²/m is 0.04 eV, as a mean over polarisations. No transition at that point up to 3.0 eV higher has a mean Kane energy of 1 eV.", "Some polarisation reaches 1 per μm at 2.16 eV, and at 2.48 eV all of them do, a spread of 0.32 eV. The first polarisation lies along b and the last at 41° from c, 90° apart.", "Up to 9 eV, the mean ε₂, smoothed by 0.1 eV, has peaks of 1.4 at 2.7 eV, 3.6 at 4.4 eV and 4.3 at 6.4 eV.", "The mean index rises by 0.0571 from 656 to 486 nm, for an Abbe number of 26.1, which doesn't count, since the crystal absorbs at or near those wavelengths.", "The mean indices, the absorption, its onsets and the efficiency are from n and k averaged over the three principal polarisations, whose permittivities are the eigenvalues of the complex tensor. The electronic permittivity is the mean of those eigenvalues in the static limit, and so needn't be the mean index squared.", "Sunlight (AM1.5G) offers 13.3 mA/cm² above the band gap of 2.06 eV, of which a film 500 nm thick on a mirror, with no reflection at its front, absorbs 11.1 by direct transitions. With only the radiative loss of a perfect absorber with that gap, a film's efficiency would be 17.9%. That is as uncertain as the absorption near the edge.", "The shift exceeds the gap that it corrects, so the strength of the absorption near the edge is uncertain. Where that absorption is strong, the index is uncertain too, even at long wavelengths. A first run for the spectrum, which isn't listed, settled in another electronic state. It was repeated from the ground state's saved density, and its time includes finding that density again. That density is from an SCF without the optical output, with a smearing of 0.05 eV, starting moments of up to 2.84 μB (the ground state's reach 2.84) and the setting mixing: {negative_modes: turned}, algorithm: direct_min. The listed iterations are the optical run's alone. The same happened to the run for the transitions at the least direct gap. In a magnet one shift for all transitions is crude, and those within an ion's own shell, which colour many such crystals, are missing. With Np, spin–orbit coupling could lower the edge by anything from almost nothing to about 1.2 eV, and no value from this spectrum is corrected for that. If p, d or f levels of Np form a band edge, spin–orbit coupling mixes them, which can brighten a weak or forbidden transition, though not one that parity forbids, and can shrink the spread between polarisations. r²SCAN+rVV10 misplaces the f levels of Np, so the transitions from or to them are unreliable."]}, "run_times": {"this_property": ["HSE06 single point with band energies, 2 runs (12 atoms, 30 k-points, bands at 6 k-points, spin-polarised): 9.2 to 22 min each on 16 vCPUs (Intel Xeon).", "PBEsol+U single point, 2 runs (12 atoms, 10 k-points, spin-polarised): 21 to 37 s each on 4 vCPUs (Intel Xeon).", "PBEsol+U search for the lowest filling of the orbitals (12 atoms, 10 k-points, spin-polarised, light settings): 1.8 min on 4 vCPUs (Intel Xeon).", "r²SCAN+rVV10 single point with independent-particle optics, 2 runs (12 atoms, 144 k-points, spin-polarised): 11 min (1 k-point for the optics, 43 empty bands) and 27 min (80 empty bands, k·p interpolation between the k-points) on 16 vCPUs (Intel Xeon).", "Together these used 19 vCPU-hours."]}}